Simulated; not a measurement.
{"formula": "Mg3Pd12Bi", "space_group": "P4/mmm", "property": "orbital make-up of the electronic states", "method": {"name": "r²SCAN, with Löwdin's projections of the states", "program": "our DFT code", "known_error": "In our tests on 61 crystals, our DFT code and VASP agreed within 0.05 eV on a centre and 1 point on a share nine times in ten, but another choice of orbitals often changes a share by 10 to 60% of itself, and typically moves a centre by 0.1 eV, or by 0.3 for an early metal's d and 0.7 for a metal's p."}, "notes": ["Our DFT code projects the states on free atoms' orbitals, made orthogonal by Löwdin's method, and our own script averages over energy, so counts and shares are approximate.", "A shell's centre is the mean energy of the middle 80% of its filled states, over all its element's atoms, and its marks are the means around their 10% and 90% points. Its count includes its share of the bonds, so a formally empty shell has one too.", "Energies are from the Fermi level, and states are counted down to −12 eV, or −17 for Bi 6s and Bi 6p. A shell may have gaps between its marks, so its centre is a mean and needn't be a level. Weight in a distant band can pull a mark far out, and the centre too.", "Densities of states are of both spins, and are converged to about 5%, except beside narrow peaks and in dips. Those at the Fermi level are averaged over about 0.1 eV, so beside a steep edge they take in its tail.", "The rest of the states lies in shells that aren't named, such as most elements' outer s, or in no orbital, as between the atoms. Most metals' empty p shells aren't projected on, so their neighbours' counts and shares take in part of that weight.", "These states are calculated without spin–orbit coupling, which would split Bi 6p."], "structure": {"cell": {"a": 3.998, "c": 15.701}, "sites": [["Mg", "1a", 0, 0, 0], ["Mg", "2g", 0, 0, 0.2431], ["Pd", "1c", 0.5, 0.5, 0], ["Pd", "1d", 0.5, 0.5, 0.5], ["Pd", "2h", 0.5, 0.5, 0.2435], ["Pd", "4i", 0, 0.5, 0.1214], ["Pd", "4i", 0, 0.5, 0.3664], ["Bi", "1b", 0, 0, 0.5]], "relaxed_in": "r²SCAN", "starting_structure": "a calculated one from the Alexandria database"}, "values": {"filled_shells": {"Pd 4d": {"electrons_per_atom": 9.4, "centre_eV": -2.58, "lower_mark_eV": -4.3, "upper_mark_eV": -0.9}, "Bi 6s": {"electrons_per_atom": 1.8, "centre_eV": -11.07, "lower_mark_eV": -12.6, "upper_mark_eV": -1.8}, "Bi 6p": {"electrons_per_atom": 2.9, "centre_eV": -4.58, "lower_mark_eV": -6.1, "upper_mark_eV": -1.3}}, "states_at_the_fermi_level_per_eV_per_atom": 0.72, "mean_states_per_eV_per_atom_in_ranges_from_the_fermi_level": {"−1.5 to 0 eV": 1.27, "−0.3 to 0 eV": 0.9, "0 to 0.3 eV": 0.55, "0 to 1.5 eV": 0.32}, "shares_at_the_fermi_level_percent": {"Pd 4d": 79, "Bi 6p": 2, "the rest": 19}, "states_at_the_fermi_level_per_eV_per_atom_of_its_element": {"Pd 4d": 0.76, "Bi 6s": 0.019, "Bi 6p": 0.25}}, "ground_state": {"method": "r²SCAN", "program": "our DFT code", "energy_above_hull_meV_per_atom": 9, "magnetic_order": "none"}, "notes_on_the_results": {"notes": ["Within 1.5 eV of the Fermi level the density of states, per eV and atom and averaged over about 0.1 eV, is highest (2.18) at the lower end of that range. Within 1.5 eV of the Fermi level it is lowest (0.20) at +0.75 eV."]}, "run_times": {"this_property": ["Our DFT code, r²SCAN single point with density of states (16 atoms, 243 k-points, 1,445-point k-mesh for the density of states): 20 s on 16 vCPUs (AMD EPYC)."]}}